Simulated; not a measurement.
{"formula": "VW2Mn5B2", "space_group": "P4/mbm", "property": "a calculation that gave no result", "of": {"calculation": "magnetocrystalline anisotropy", "settings": {"functional": "r2SCAN", "self-consistent": false}}, "method": {"name": "magnetocrystalline anisotropy, for the crystal as relaxed in r²SCAN", "program": "dft"}, "notes": ["The remaining notes are on the crystal's structure and ground state.", "r²SCAN can give a metal moments that are too large, or that the real one lacks, and can choose the wrong order."], "structure": {"cell": {"a": 8.599, "c": 2.905}, "sites": [["V", "2a", 0, 0, 0], ["W", "4g", 0.1763, 0.6763, 0], ["Mn", "2c", 0, 0.5, 0.5], ["Mn", "8j", 0.0675, 0.2143, 0.5], ["B", "4g", 0.3783, 0.8783, 0]], "relaxed_in": "r²SCAN", "starting_structure": "a calculated one from the Alexandria database"}, "ground_state": {"method": "r²SCAN", "program": "dft", "energy_above_hull_meV_per_atom": 133, "magnetic_order": "ferrimagnetic"}, "notes_on_the_results": {"notes": ["The anisotropy is not settled, since the spins' response to spin–orbit coupling comes out unstable. An unstable response may be the method's fault, or the calculated collinear order may be no minimum."]}, "run_times": {"this_calculation": ["r²SCAN single point with force-theorem magnetic anisotropy, stopped by an error, 3 runs (20 atoms, 162 k-points, spin-polarised): 85 s to 3.6 min each on 16 vCPUs (Intel Xeon), summing to 6.7 min."]}}